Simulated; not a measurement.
{"formula": "La3AlO6", "space_group": "Cmc2_1", "property": "electronic permittivity and Born charges", "method": {"name": "HSE06 perturbation theory, with the ions held, on the structure from r²SCAN", "program": "dft", "known_error": "In our tests of HSE06 on 19 crystals without moments, the electronic permittivity was typically 2% from the measured one, and at worst 35% too low."}, "notes": ["The indices and the reflectance, at normal incidence, hold well below the gap and above the vibrations, and the polarisability is by Clausius and Mossotti's relation. A single permittivity is a mean over directions, and the single index and the reflectance follow from the mean electronic permittivity. The principal indices are listed lowest first, and the birefringence is their spread.", "Tensors have x along a and y in the plane of a and b, and a Born tensor is that of the atom at its site's listed position, with a row for each direction of the field. An element's sites are numbered in the structure's order.", "The structure's stability wasn't tested in HSE06.", "The remaining notes are on the crystal's structure and ground state.", "The gap in r²SCAN is typically 20 to 30% too narrow, by our tests."], "values": {"electronic_permittivity": 3.63, "refractive_index": 1.91, "principal_refractive_indices": [1.898, 1.909, 1.913], "birefringence": 0.015, "reflectance_below_the_gap": 0.097, "electronic_polarisability_Å3_per_formula_unit": 17.4, "electronic_permittivity_tensor": [[3.66, 0, 0], [0, 3.6, 0], [0, 0, 3.64]], "born_charges_e": [{"site": "La1", "mean": 3.93, "tensor": [[3.88, 0, 0], [0, 3.9, -0.18], [0, -0.21, 4.01]]}, {"site": "La2", "mean": 4.03, "tensor": [[4.13, 0.39, 0.16], [0.38, 3.99, -0.06], [0.2, -0.04, 3.96]]}, {"site": "Al", "mean": 2.51, "tensor": [[2.3, 0, 0], [0, 2.45, -0.07], [0, 0.01, 2.8]]}, {"site": "O1", "mean": -2.32, "tensor": [[-2.12, 0, 0], [0, -2.19, 0.02], [0, -0.04, -2.65]]}, {"site": "O2", "mean": -2.26, "tensor": [[-2.28, 0, 0], [0, -2.42, 0.18], [0, 0.23, -2.06]]}, {"site": "O3", "mean": -2.33, "tensor": [[-2.26, 0.26, 0.12], [0.28, -2.54, -0.3], [0.2, -0.31, -2.18]]}, {"site": "O4", "mean": -2.63, "tensor": [[-2.76, -0.08, -0.16], [-0.07, -2.31, -0.19], [-0.16, -0.14, -2.82]]}]}, "structure": {"cell": {"a": 9.367, "b": 11.782, "c": 5.637}, "sites": [["La", "4a", 0, 0.1062, 0], ["La", "8b", 0.1929, 0.3924, 0.0357], ["Al", "4a", 0, 0.307, 0.5763], ["O", "4a", 0, 0.2875, 0.2642], ["O", "4a", 0, 0.4487, 0.6876], ["O", "8b", 0.147, 0.2418, 0.726], ["O", "8b", 0.159, 0.0107, 0.2715]], "relaxed_in": "r²SCAN", "starting_structure": "a calculated one from the Materials Project"}, "ground_state": {"method": "r²SCAN", "program": "dft", "energy_above_hull_meV_per_atom": 23, "magnetic_order": "none"}, "run_times": {"this_property": ["HSE06 single point (20 atoms, 8 k-points): 16 s on 16 vCPUs (AMD EPYC).", "HSE06 DFPT permittivity and Born charges with their ground state (20 atoms, 8 k-points): 4.8 min on 16 vCPUs (AMD EPYC).", "Together these used 81 vCPU-minutes."]}}